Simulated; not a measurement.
{"formula": "NiSiO3", "space_group": "C2/c", "property": "altermagnetism and spin splitting", "method": {"name": "r²SCAN+U (U = 2.4 eV on Ni)", "program": "dft", "known_error": "Its classing of a given order agreed with a second analysis for all 137 antiferromagnets in our tests, so it is as sure as the calculated order and structure."}, "notes": ["These values belong to the calculated collinear order, which may well not be the real one, and another order would have others.", "The remaining notes are on the crystal's structure and ground state.", "In our tests on oxides of divalent Mn or Ni, the gap in r²SCAN with a U was mostly too narrow, by up to 1.8 eV.", "r²SCAN+U can choose the wrong magnetic order, or give one to a crystal that really has none."], "values": {"is_altermagnet": false, "largest_spin_moment_within_a_sphere_μB": 1.73}, "structure": {"cell": {"a": 10.001, "b": 8.779, "c": 5.296, "beta": 112.58}, "sites": [["Ni", "4e", 0, 0.0949, 0.25], ["Ni", "4e", 0, 0.7449, 0.25], ["Si", "8f", 0.2063, 0.4099, 0.2017], ["O", "8f", 0.1177, 0.0913, 0.6648], ["O", "8f", 0.123, 0.2506, 0.1537], ["O", "8f", 0.1512, 0.475, 0.8856]], "relaxed_in": "r²SCAN+U (U = 2.4 eV on Ni)", "starting_structure": "a calculated one from the Open Quantum Materials Database"}, "ground_state": {"method": "r²SCAN+U", "program": "dft", "energy_above_hull_meV_per_atom": 22, "magnetic_order": "antiferromagnetic"}, "notes_on_the_results": {"notes": ["In the calculated order, spins are parallel out to 3.13 Å, and opposed in all of the Ni2–Ni2 pairs at 4.68 Å and in none at 5.05 Å. An element's sites are numbered as they come in the structure. The real crystal's pattern can be another.", "It isn't an altermagnet, since a translation takes one spin's atoms to the other's, which makes the two spins' bands the same at every k-point. None of the orders that were searched is one."]}}